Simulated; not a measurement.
{"formula": "NaSbO3", "space_group": "R-3", "property": "elastic stiffness", "method": {"name": "r²SCAN, from the stresses under strains of about 1% with the atoms relaxed, at 0 K", "program": "dft", "known_error": "In our tests of r²SCAN on semiconductors and insulators without moments, the bulk modulus was typically 6% from the measured one (167 crystals), and the shear modulus 4%, mostly too high (57)."}, "notes": ["The constants are the independent ones, in Voigt's notation, with x along a and y in the plane of a and b.", "The first three moduli are a polycrystal's, as Hill's means of Reuss's and Voigt's bounds, and they give the sound speeds and the Debye temperature. The hydrostatic bulk modulus is a single crystal's, in the limit of zero pressure. The minimum conductivity is Cahill's estimate of what vibrations alone would carry in the same solid fully disordered, at high temperature, and isn't the crystal's.", "An elastically stable crystal can still have unstable vibrations.", "The values leave out spin–orbit coupling.", "The remaining notes are on the crystal's structure and ground state.", "The gap in r²SCAN is typically 20 to 30% too narrow, by our tests."], "caution": "The crystal's structure or ground state is in some doubt; see the notes after the results.", "structure": {"cell": {"a": 5.313, "c": 15.901}, "sites": [["Na", "6c", 0, 0, 0.1396], ["Sb", "6c", 0, 0, 0.3393], ["O", "18f", 0.0102, 0.3881, 0.9295]], "relaxed_in": "r²SCAN", "starting_structure": "a measured one from the Crystallography Open Database"}, "values": {"bulk_modulus_GPa": 84.9, "shear_modulus_GPa": 41.9, "young_modulus_GPa": 108, "poisson_ratio": 0.29, "elastically_stable": true, "elastic_constants_GPa": {"C11": 223, "C12": 100, "C13": 29.4, "C33": 96.9, "C44": 24.6, "C14": 6.4, "C15": 5.2}, "density_g_per_cm3": 4.94, "hydrostatic_bulk_modulus_GPa": 74.1, "bulk_modulus_bounds_GPa": [74.1, 95.8], "shear_modulus_bounds_GPa": [36.1, 47.8], "universal_anisotropy_index": 1.9, "bulk_over_shear_modulus": 2.03, "young_moduli_along_x_y_z_GPa": [170, 170, 91.6], "linear_compressibilities_along_x_y_z_per_TPa": [2.28, 2.28, 8.94], "longitudinal_sound_speed_km_per_s": 5.34, "transverse_sound_speed_km_per_s": 2.91, "mean_sound_speed_km_per_s": 3.25, "debye_temperature_K": 412, "minimum_lattice_thermal_conductivity_W_per_m_K": 1.1}, "measured": ["Measured: density 4.8 g/cm³ (powder, commercial grade, about 95% pure).", "Measured: density 4.95 g/cm³ (brizziite, calculated from X-ray cell)."], "ground_state": {"method": "r²SCAN", "program": "dft", "energy_above_hull_meV_per_atom": 0, "magnetic_order": "none"}, "notes_on_the_results": {"notes": ["The remaining notes are on the crystal's structure and ground state.", "Learned potentials relaxed some other structures of this formula and put them higher, and DFT didn't calculate them, so one may still be lower."]}, "run_times": {"this_property": ["r²SCAN relaxation in a fixed cell for the elastic constants, 5 runs (10 atoms, 196 k-points): from 7 s (2 steps) to 19 s (5 steps) on 16 vCPUs (AMD EPYC), summing to 67 s."]}}